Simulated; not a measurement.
{"formula": "CuCrHfSe4", "space_group": "Imma", "property": "Bader charges", "method": {"name": "r²SCAN, with Bader's analysis of the density", "program": "our DFT code", "known_error": "In our tests on over 100 crystals, our DFT code's and VASP's mean charges of an element differed by 0.01 e in the median, and by about 0.3 e at most, in perchlorates, where our DFT code's match a calculation with all the electrons."}, "notes": ["Sites are numbered by element in the order of the structure's list, and are given only where an element's atoms differ by 0.05 e or more.", "A Bader charge is not an oxidation state: in a salt it's usually smaller, and in an alloy it also counts how the atoms share the space.", "Our own script averages the atoms' charges, and gives any maximum of the density on a bond between two like atoms of a non-metal or metalloid to those atoms.", "The values leave out spin–orbit coupling.", "The remaining notes are on the crystal's structure and ground state.", "The ground state's band edges weren't searched for again with spin–orbit coupling, so its gap with that may be too wide. The ground state's two gaps alone don't show whether spin–orbit coupling has inverted the bands.", "r²SCAN can choose the wrong magnetic order, or give one to a crystal that really has none."], "caution": "The crystal's structure or ground state is in some doubt; see the notes after the results.", "values": {"mean_charges_e": {"Cu": 0.48, "Cr": 1.27, "Hf": 2.1, "Se": -0.96}, "charges_of_unlike_sites_e": {"Se1": -1.0, "Se2": -0.93}, "mean_basin_volumes_Å3": {"Cu": 15.3, "Cr": 11.0, "Hf": 13.1, "Se": 28.1}}, "structure": {"cell": {"a": 7.539, "b": 7.582, "c": 10.635}, "sites": [["Cu", "4e", 0, 0.25, 0.6201], ["Cr", "4a", 0, 0, 0], ["Hf", "4c", 0.25, 0.25, 0.25], ["Se", "8h", 0, 0.0024, 0.2427], ["Se", "8i", 0.2314, 0.25, 0.0003]], "relaxed_in": "r²SCAN", "starting_structure": "a calculated one from the Materials Project"}, "ground_state": {"method": "r²SCAN", "program": "our DFT code", "energy_above_hull_meV_per_atom": 5, "magnetic_order": "antiferromagnetic"}, "notes_on_the_results": {"notes": ["The remaining notes are on the crystal's structure and ground state.", "Calculated moments can open a gap as narrow as this crystal's in one that is really a metal, as r²SCAN's do in TaSe₂, though a real gap may also be wider."]}, "run_times": {"this_property": ["Our DFT code, r²SCAN single point with Bader charges (28 atoms, 150 k-points, spin-polarised): 1.7 min on 16 vCPUs (AMD EPYC)."]}}